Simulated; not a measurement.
{"formula": "Ca2Sn", "space_group": "Pnma", "property": "point defect", "of": {"defect": "In on Sn's site"}, "method": {"name": "HSE06 supercell at one k-point, with the atoms held where r²SCAN left them after a search in PBEsol, and corrected for its size", "program": "VASP 6.6.1, with our DFT code for the band gap and the permittivities, our DFT code for the step to the valence-band top, and pydefect 0.10.1 for the correction", "known_error": "Only two deep acceptors' levels were checked, which were 0.06 and 0.13 eV deeper than measured. Any check of this hybrid's levels against measurement, here or in the notes, used r²SCAN's step from the supercell's highest filled level to the valence-band top. None was repeated with the hybrid's own step, which is used here. That step is calculated in our DFT code, and is taken to be the same in VASP."}, "notes": ["Charges from +1 to −1 were calculated, in a supercell of 48 atoms whose images lie 12.4 Å apart. There, at one mean-value k-point, away from Γ, VASP relaxed eight defect structures with PBEsol, and then, with r²SCAN, the best at each charge that the defect held. A relaxation stops, often at its first step in the second functional, once it is predicted to gain under 4 meV more in the first or 8 meV in the second, and that gain is counted. One that runs out of steps may have up to 50 meV left. The size correction (after Kumagai and Oba) uses a static permittivity of 22 to 26 by axis, from our DFT code's perturbation theory with r²SCAN. That functional gives this crystal a direct gap of only 0.31 eV, so the permittivity is a rough one, from a coarse k-mesh that avoids the points of high symmetry.", "Only the nearest neighbours are listed, so longer bonds may be left out."], "caution": "Some of these results are doubtful; see the notes after them.", "structure": {"cell": {"a": 7.926, "b": 5.067, "c": 9.532}, "sites": [["Ca", "4c", 0.0216, 0.25, 0.1839], ["Ca", "4c", 0.1574, 0.25, 0.5715], ["Sn", "4c", 0.2508, 0.25, 0.8921]], "relaxed_in": "r²SCAN", "starting_structure": "a calculated one from the Materials Project"}, "values": {"host_band_gap_eV": 0.39, "stable_charges": [0, -1], "transition_levels": [{"charges": "0/-1", "above_valence_band_eV": null, "below_conduction_band_eV": null}]}, "ground_state": {"method": "r²SCAN", "program": "our DFT code", "energy_above_hull_meV_per_atom": 0, "magnetic_order": "none"}, "notes_on_the_results": {"notes": ["VASP then ran HSE06 on two of the defect's structures and on the perfect cell, with the atoms held. Those are the states that were stable in r²SCAN or might become so, and the hybrid hasn't tested any other charge. The valence-band top is the perfect cell's highest level, moved by HSE06's own step from its k-point to the true top, and the gap of 0.4 eV is HSE06's by our DFT code. These values leave out spin–orbit coupling, which hardly changes the ground state's gap. The step from the perfect cell's highest filled level to the valence-band top is 0.23 eV, by two HSE06 runs in our DFT code on r²SCAN's structures: the perfect supercell at its one k-point, and the crystal's own cell on a k-mesh. Having only one k-point shifts that level, usually downwards through the exact exchange, and counting the step from it cancels that error.", "A carrier is widely spread in the hybrid. In so small a cell its exchange with itself and the size correction then make its level too deep, so that isn't settled. In our tests such acceptors came out 0.15 to 0.35 eV deeper than measured.", "As the Fermi level rises through the gap, the defect's charge goes from 0 to −1. (0/−1) isn't settled, and came out 0.11 eV above the valence-band top and 0.28 eV below the conduction-band bottom. No positive state was found to be stable in the gap.", "Counting from the valence-band top, the study from r²SCAN's energies, in the same gap, has (0/−1) at 0.09 eV.", "At a charge of −1, it has 9 Ca at 3.12 to 3.70 Å, where Sn had 9 Ca at 3.14 to 3.69 Å. At a charge of 0, with one unpaired electron, it has 9 Ca at 3.12 to 3.71 Å, where Sn had 9 Ca at 3.14 to 3.69 Å.", "At a charge of 0 a carrier has a wide orbital, which in so small a cell gains up to 0.09 eV too much by exchange with itself, so it may be bound that much less.", "Not every starting structure settled in the search for a distortion that traps a hole at a charge of −1, so a lower state at a charge of 0 may have been missed.", "The remaining notes are on the crystal's structure and ground state.", "In r²SCAN, a gap as narrow as this crystal's is often half the real one, or less."]}, "run_times": {"this_property": ["Our DFT code, r²SCAN single point (12 atoms, 45 k-points): 11 s on 4 vCPUs (AMD EPYC).", "Our DFT code, HSE06 single point with band energies (12 atoms, 54 k-points, bands at 3 k-points): 4.5 min on 16 vCPUs (AMD EPYC).", "Our DFT code, r²SCAN single point with band energies (12 atoms, 54 k-points, bands at 4 k-points): 12 s on 4 vCPUs (AMD EPYC).", "Our DFT code, r²SCAN DFPT permittivity and Born charges with their ground state (12 atoms, 45 k-points): 3.5 min on 16 vCPUs (AMD EPYC).", "Our DFT code, r²SCAN DFPT Γ-point phonons with their ground state (12 atoms, 45 k-points): 17 min on 16 vCPUs (AMD EPYC).", "pydefect, finite-size charge corrections, 8 runs: 2 to 3 s each on 4 vCPUs (AMD EPYC), summing to 17 s.", "Our DFT code, HSE06 single point of the perfect supercell for the step to the valence-band top (48 atoms, 1 k-point): 19 s on 16 vCPUs (Intel Xeon).", "Our DFT code, HSE06 single point with band edges for the step to the valence-band top (12 atoms, 60 k-points): 20 s on 16 vCPUs (Intel Xeon).", "Its runs, timed or not, include those on the perfect crystal, and the semilocal search for the defect's structures."]}}